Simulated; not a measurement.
{"formula": "SrNiSb", "space_group": "P6_3/mmc", "property": "orbital make-up of the electronic states", "method": {"name": "r²SCAN+rVV10, with Löwdin's projections of the states", "program": "our DFT code", "known_error": "In our tests on 61 crystals, our DFT code and VASP agreed within 0.05 eV on a centre and 1 point on a share nine times in ten, but another choice of orbitals often changes a share by 10 to 60% of itself, and typically moves a centre by 0.1 eV, or by 0.3 for an early metal's d and 0.7 for a metal's p."}, "notes": ["Our DFT code projects the states on free atoms' orbitals, made orthogonal by Löwdin's method, and our own script averages over energy, so counts and shares are approximate.", "A shell's centre is the mean energy of the middle 80% of its filled states, over all its element's atoms, and its marks are the means around their 10% and 90% points. Its count includes its share of the bonds, so a formally empty shell has one too.", "Energies are from the Fermi level, and states are counted down to −12 eV, or −17 for Sb 5s and Sb 5p. A shell may have gaps between its marks, so its centre is a mean and needn't be a level. Weight in a distant band can pull a mark far out, and the centre too.", "Densities of states are of both spins, and are converged to about 5%, except beside narrow peaks and in dips. Those at the Fermi level are averaged over about 0.1 eV, so beside a steep edge they take in its tail.", "The rest of the states lies in shells that aren't named, such as most elements' outer s, or in no orbital, as between the atoms. Most metals' empty p shells aren't projected on, so their neighbours' counts and shares take in part of that weight.", "The empty d shell of Sr is projected on for the shares, and not for the counts.", "The d shell of Sr is wide enough to take in part of the neighbours' states, so its weight at the Fermi level can be too high.", "These states are calculated without spin–orbit coupling, which would split Sb 5p."], "caution": "The crystal's structure or ground state is in some doubt; see the notes after the results.", "structure": {"cell": {"a": 4.322, "c": 9.255}, "sites": [["Sr", "2a", 0, 0, 0], ["Ni", "2c", "1/3", "2/3", 0.25], ["Sb", "2d", "1/3", "2/3", 0.75]], "relaxed_in": "r²SCAN+rVV10", "starting_structure": "a calculated one from the Alexandria database"}, "values": {"filled_shells": {"Ni 3d": {"electrons_per_atom": 9.0, "centre_eV": -1.27, "lower_mark_eV": -2.6, "upper_mark_eV": -0.5}, "Sb 5s": {"electrons_per_atom": 1.7, "centre_eV": -9.42, "lower_mark_eV": -9.9, "upper_mark_eV": -7.0}, "Sb 5p": {"electrons_per_atom": 4.3, "centre_eV": -2.63, "lower_mark_eV": -4.3, "upper_mark_eV": -0.5}}, "states_at_the_fermi_level_per_eV_per_atom": 0.71, "mean_states_per_eV_per_atom_in_ranges_from_the_fermi_level": {"−1.5 to 0 eV": 1.91, "−0.3 to 0 eV": 0.94, "0 to 0.3 eV": 0.53, "0 to 1.5 eV": 0.37}, "shares_at_the_fermi_level_percent": {"Ni 3d": 55, "Sb 5p": 26, "Sr 4d": 13, "Sb 5s": 1, "the rest": 6}, "states_at_the_fermi_level_per_eV_per_atom_of_its_element": {"Sr 4d": 0.27, "Ni 3d": 1.17, "Sb 5s": 0.017, "Sb 5p": 0.56}}, "ground_state": {"method": "r²SCAN+rVV10", "program": "our DFT code", "energy_above_hull_meV_per_atom": 71, "magnetic_order": "ferromagnetic", "kind_of_order_is_decided_in_this_method": false}, "notes_on_the_results": {"notes": ["Within 1.5 eV of the Fermi level the density of states, per eV and atom and averaged over about 0.1 eV, is highest (3.91) at −1.00 eV. It stays above half of that from −1.48 to −0.88 eV. Within 1.5 eV of the Fermi level it is lowest (0.20) at +0.60 eV.", "The remaining notes are on the crystal's structure and ground state.", "The magnetic order is undecided, since a rougher run with opposed spins, which are slight within the atomic spheres, ended near or below parallel spins and wasn't followed up. DFT often gives a metal weak moments that the real one lacks, so this one's may not be real."]}, "run_times": {"this_property": ["Our DFT code, r²SCAN+rVV10 single point with density of states, 4 runs (6 atoms, 2,268-point k-mesh for the density of states, spin-polarised): from 24 s (400 k-points) to 38 s (1,176 k-points) on 16 vCPUs (AMD EPYC), summing to 2.2 min.", "Of these, the runs added for the analysis of the shells (methods run: r²SCAN+rVV10) used 19 vCPU-minutes.", "Of these, the runs added for the analysis of the Fermi level (methods run: r²SCAN+rVV10) used 16 vCPU-minutes.", "A calculation may also rest on runs that weren't added for it."]}}